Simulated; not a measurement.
{"material": "amorphous Be₀.₈Ti₀.₂O₁.₂ on InGaAs₂", "family": "amorphous insulators on silicon, germanium and other cubic channels", "design": {"channel": "InGaAs2", "host": "Be", "guest": "Ti", "share": 0.2, "nitrogen": 0}, "what": "one periodic stack of amorphous Be₀.₈Ti₀.₂O₁.₂ and InGaAs₂(001), with two interfaces", "formula": "Be68Ga24In24Ti17As40O114", "method": "A stack is periodic, with two abrupt interfaces on InGaAs₂(001), and has no native oxide, interlayer, hydrogen or fixed charge. Both of the channel's faces end in Ga and In. The insulator has just enough extra anions to take the electrons of the faces' cut bonds. The channel is an unstrained, ordered cell of eight atoms, and not a random alloy. The insulator was melted and quenched between the faces by the learned potential PET-MAD, with every mass set to 25 u, under restraints that keep the channel whole, its back bonds free of anions, the anions apart and the film unpolarised. Then r²SCAN relaxed it for up to about eight steps at one k-point, with the channel's inner planes held, and lined up the two sides by the potentials at their atoms. The insulator's edges are medians over 6 cells of the glass alone, which PET-MAD quenched and r²SCAN relaxed. They are from PBE0 with 1/ε∞ of exact exchange, in one snapshot of PET-MAD's zero-point and 300 K vibrations. The channel's edges are HSE06's at r²SCAN's lattice, with the valence edge raised as spin–orbit coupling raises r²SCAN's. The code is our DFT code, but for the channel's lattice and spin–orbit shift and the glass's ε∞, which are VASP's.", "check_against_measurements": {"summary": "This method failed its check, against internal photoemission from one group on 12 channels and photoemission from seven groups on silicon. Between channels, a change in the insulator's conduction edge over the channel's valence edge was 0.68 eV off (root mean square), where 0.5 was allowed and predicting no change gives 0.70. A change of insulator was 0.69 eV off for electrons, against 0.64, and 0.87 for holes, against 0.92. Without silica, both were about twice as far off as predicting no change. Against internal photoemission, the conduction edges of insulators other than silica lay 0.5 eV too low on silicon, on average, and 0.5 eV too high on germanium. Barriers for holes were 0.7 eV too high on average, and Al₂O₃'s and HfO₂'s on silicon 0.9 to 2.3 eV too high. Nine of the alloy channels weren't compared, SiGe among them. The channel's gap, which the barrier for electrons subtracts, is unchecked, as are the density, the permittivity and the bonds.", "properties": {}}, "caveats": ["The potential feels no long-range field, and it sets where the ions near the interface end up, and so the interface's dipole. Melting eight pairs again in r²SCAN moved their mean barriers by up to 0.7 eV, and the standard errors leave that out.", "A stack has a gap if r²SCAN gives it over 0.3 eV at its one k-point. The others are averaged in, and the mean is unsound if they are the majority.", "By our own rule, a cell is partly crystallised if its cations' strongest Bragg peak is over half a perfect crystal's. Glassy ones have 0.15 to 0.4 of it, and some lie between.", "The hybrid's gaps of these glasses can miss those of real films by about 2 eV either way. Silica's is 9.9 eV against a measured 8.9 (Afanas'ev and Stesmans, 2000)."], "this_stack": {"electron_barrier_ev": 2.137, "hole_barrier_ev": 3.468, "r2scan_gap_at_one_k_point_ev": 1.473}, "mean_of_all_stacks": {"electron_barrier_ev": 2.353, "hole_barrier_ev": 3.252, "percent_with_a_gap": 100.0}, "partly_crystallised": false, "strongest_bragg_peak_of_the_cations": 0.144, "mean_atom_of_the_channel_faces": {"bonds_to_insulator_anions": 2.25, "bonds_to_insulator_cations": 0.375, "bonds_along_the_face": 0.0, "share_with_under_four_bonds": 0.0}, "largest_force_left_ev_angstrom": 0.078, "quench_ps": 15.0, "structure_from_learned_potential": {"lattice_angstrom": [[11.782, 0.0, 0.0], [0.0, 11.782, 0.0], [0.0, 0.0, 32.075]], "sites_fractional": [["Ga", 0.974, 0.9942, 0.4456], ["In", 0.2642, 0.2886, 0.4697], ["Ga", 0.989, 0.486, 0.4481], ["In", 0.2493, 0.7725, 0.4535], ["Ga", 0.5288, 0.9957, 0.4643], ["In", 0.7617, 0.2698, 0.4594], ["Ga", 0.5089, 0.4873, 0.4612], ["In", 0.7698, 0.7825, 0.4599], ["As", 0.128, 0.3727, 0.4106], ["As", 0.3881, 0.1285, 0.4241], ["As", 0.1079, 0.8777, 0.4065], ["As", 0.3963, 0.6348, 0.4174], ["As", 0.6136, 0.371, 0.412], ["As", 0.8798, 0.1416, 0.4059], ["As", 0.6174, 0.8736, 0.4116], ["As", 0.8838, 0.6361, 0.4136], ["Ga", 0.007, 0.2544, 0.3647], ["In", 0.2584, 0.0115, 0.3695], ["Ga", 0.9985, 0.7483, 0.3641], ["In", 0.2599, 0.509, 0.3686], ["Ga", 0.4954, 0.2441, 0.3694], ["In", 0.7504, 0.0024, 0.3661], ["Ga", 0.5003, 0.7505, 0.3667], ["In", 0.7489, 0.5019, 0.3681], ["As", 0.1151, 0.125, 0.3214], ["As", 0.385, 0.375, 0.3214], ["As", 0.1151, 0.625, 0.3214], ["As", 0.385, 0.875, 0.3214], ["As", 0.6151, 0.125, 0.3214], ["As", 0.885, 0.375, 0.3214], ["As", 0.6151, 0.625, 0.3214], ["As", 0.885, 0.875, 0.3214], ["Ga", 0.0, 0.0, 0.2755], ["In", 0.25, 0.25, 0.2755], ["Ga", 0.0, 0.5, 0.2755], ["In", 0.25, 0.75, 0.2755], ["Ga", 0.5, 0.0, 0.2755], ["In", 0.75, 0.25, 0.2755], ["Ga", 0.5, 0.5, 0.2755], ["In", 0.75, 0.75, 0.2755], ["As", 0.1151, 0.375, 0.2296], ["As", 0.385, 0.125, 0.2296], ["As", 0.1151, 0.875, 0.2296], ["As", 0.385, 0.625, 0.2296], ["As", 0.6151, 0.375, 0.2296], ["As", 0.885, 0.125, 0.2296], ["As", 0.6151, 0.875, 0.2296], ["As", 0.885, 0.625, 0.2296], ["Ga", 0.0, 0.25, 0.1837], ["In", 0.25, 0.0, 0.1837], ["Ga", 0.0, 0.75, 0.1837], ["In", 0.25, 0.5, 0.1837], ["Ga", 0.5, 0.25, 0.1837], ["In", 0.75, 0.0, 0.1837], ["Ga", 0.5, 0.75, 0.1837], ["In", 0.75, 0.5, 0.1837], ["As", 0.1151, 0.125, 0.1377], ["As", 0.385, 0.375, 0.1377], ["As", 0.1151, 0.625, 0.1377], ["As", 0.385, 0.875, 0.1377], ["As", 0.6151, 0.125, 0.1377], ["As", 0.885, 0.375, 0.1377], ["As", 0.6151, 0.625, 0.1377], ["As", 0.885, 0.875, 0.1377], ["Ga", 0.9973, 0.0024, 0.0916], ["In", 0.2511, 0.2528, 0.0903], ["Ga", 0.995, 0.5016, 0.0942], ["In", 0.249, 0.748, 0.0898], ["Ga", 0.4949, 0.0098, 0.0921], ["In", 0.7477, 0.2507, 0.0902], ["Ga", 0.4923, 0.5071, 0.0891], ["In", 0.7517, 0.7441, 0.0917], ["As", 0.1168, 0.3874, 0.0469], ["As", 0.3896, 0.1395, 0.0413], ["As", 0.1101, 0.8794, 0.0435], ["As", 0.375, 0.6307, 0.0376], ["As", 0.6186, 0.3883, 0.0431], ["As", 0.8902, 0.1273, 0.0437], ["As", 0.6108, 0.8812, 0.0515], ["As", 0.899, 0.6299, 0.0496], ["Ga", 0.0098, 0.2622, 0.0014], ["In", 0.2697, 0.9841, 0.0041], ["Ga", 0.0092, 0.8051, 0.9816], ["In", 0.202, 0.5321, 0.9914], ["Ga", 0.5267, 0.2599, 0.995], ["In", 0.753, 0.9905, 0.0044], ["Ga", 0.4932, 0.7774, 0.0008], ["In", 0.7949, 0.4789, 0.0052], ["O", 0.0432, 0.5037, 0.5018], ["Be", 0.4452, 0.5622, 0.5622], ["O", 0.5275, 0.5559, 0.8357], ["O", 0.3532, 0.9484, 0.8138], ["Be", 0.7823, 0.0373, 0.5019], ["Be", 0.6024, 0.9489, 0.6489], ["O", 0.1736, 0.7598, 0.789], ["Be", 0.0445, 0.9957, 0.8502], ["Be", 0.8556, 0.3384, 0.933], ["Be", 0.6327, 0.5488, 0.616], ["Be", 0.3776, 0.1287, 0.8993], ["O", 0.544, 0.5371, 0.7414], ["O", 0.2134, 0.8856, 0.6292], ["O", 0.8489, 0.8246, 0.989], ["Be", 0.9856, 0.1662, 0.5035], ["Be", 0.1082, 0.599, 0.5226], ["O", 0.4208, 0.9025, 0.7379], ["O", 0.8986, 0.8929, 0.6842], ["Be", 0.4144, 0.5101, 0.746], ["Ti", 0.1369, 0.2596, 0.6484], ["Be", 0.2068, 0.0634, 0.6956], ["O", 0.5648, 0.9702, 0.8076], ["Be", 0.1183, 0.8159, 0.7492], ["O", 0.3858, 0.4171, 0.4833], ["Be", 0.9723, 0.3859, 0.5139], ["O", 0.7201, 0.9998, 0.6266], ["O", 0.1207, 0.7912, 0.7003], ["O", 0.8102, 0.8716, 0.7726], ["O", 0.1524, 0.9109, 0.8618], ["O", 0.8817, 0.2179, 0.9117], ["Be", 0.1474, 0.2458, 0.5482], ["O", 0.5539, 0.8789, 0.5734], ["Be", 0.9166, 0.3921, 0.674], ["O", 0.7082, 0.7444, 0.5221], ["Be", 0.9149, 0.4269, 0.8544], ["O", 0.7872, 0.8035, 0.6123], ["O", 0.8919, 0.502, 0.8161], ["Be", 0.8109, 0.2547, 0.543], ["Be", 0.213, 0.4712, 0.7745], ["O", 0.4511, 0.0394, 0.9233], ["Be", 0.549, 0.4151, 0.7243], ["Be", 0.793, 0.1849, 0.8795], ["O", 0.4841, 0.3316, 0.6375], ["O", 0.8036, 0.1938, 0.8302], ["O", 0.0176, 0.8726, 0.9291], ["Be", 0.6339, 0.317, 0.9084], ["Be", 0.7751, 0.507, 0.9158], ["O", 0.4029, 0.7375, 0.8163], ["O", 0.4581, 0.8952, 0.5012], ["O", 0.5493, 0.2221, 0.7924], ["O", 0.2674, 0.3054, 0.5349], ["Be", 0.599, 0.3048, 0.6595], ["Be", 0.6185, 0.6393, 0.5219], ["O", 0.0516, 0.2722, 0.514], ["Ti", 0.9506, 0.2036, 0.7988], ["O", 0.7003, 0.6034, 0.6506], ["O", 0.0392, 0.3472, 0.6816], ["O", 0.0482, 0.0573, 0.4902], ["Be", 0.1779, 0.1302, 0.9305], ["O", 0.2347, 0.9219, 0.5011], ["O", 0.1465, 0.5116, 0.9236], ["O", 0.8921, 0.1075, 0.7521], ["Be", 0.3488, 0.9264, 0.5257], ["O", 0.2358, 0.651, 0.8586], ["O", 0.1191, 0.122, 0.668], ["O", 0.3644, 0.9998, 0.5705], ["O", 0.3506, 0.5258, 0.7019], ["O", 0.61, 0.7269, 0.9663], ["Be", 0.6276, 0.6275, 0.7548], ["O", 0.3338, 0.5182, 0.785], ["O", 0.6931, 0.4751, 0.5822], ["O", 0.623, 0.1396, 0.9827], ["O", 0.6468, 0.0852, 0.4887], ["O", 0.8424, 0.1844, 0.5866], ["Ti", 0.6047, 0.0726, 0.9319], ["O", 0.0144, 0.6573, 0.8767], ["Be", 0.9459, 0.297, 0.5918], ["Be", 0.8849, 0.8224, 0.8143], ["O", 0.6818, 0.2894, 0.5266], ["Be", 0.842, 0.5838, 0.7201], ["Be", 0.0145, 0.6358, 0.5996], ["O", 0.8666, 0.3552, 0.6306], ["O", 0.9602, 0.7086, 0.7947], ["Ti", 0.3599, 0.3524, 0.9217], ["Ti", 0.0889, 0.6592, 0.8193], ["Be", 0.1089, 0.0224, 0.7718], ["O", 0.34, 0.4742, 0.882], ["Be", 0.5011, 0.0097, 0.581], ["O", 0.8237, 0.5964, 0.952], ["Be", 0.1457, 0.0154, 0.5188], ["O", 0.9048, 0.454, 0.9013], ["O", 0.6945, 0.9561, 0.9423], ["O", 0.8891, 0.3705, 0.5547], ["O", 0.8977, 0.5722, 0.6033], ["O", 0.3886, 0.8717, 0.9759], ["O", 0.2014, 0.3886, 0.7383], ["O", 0.2727, 0.3321, 0.6644], ["O", 0.6, 0.7517, 0.7688], ["Ti", 0.7053, 0.854, 0.5662], ["Be", 0.0811, 0.35, 0.7281], ["O", 0.7782, 0.7261, 0.8244], ["Ti", 0.0033, 0.5775, 0.9222], ["Be", 0.7588, 0.695, 0.8691], ["O", 0.4317, 0.3552, 0.7337], ["Be", 0.3555, 0.4111, 0.5333], ["Be", 0.3442, 0.0229, 0.7342], ["O", 0.3262, 0.8044, 0.5576], ["O", 0.3543, 0.847, 0.8931], ["Be", 0.7302, 0.7649, 0.7794], ["Be", 0.9952, 0.1601, 0.9191], ["O", 0.3189, 0.5282, 0.556], ["O", 0.1061, 0.5117, 0.7978], ["Ti", 0.7565, 0.7437, 0.9538], ["Be", 0.6211, 0.1149, 0.6145], ["Ti", 0.8279, 0.6712, 0.6407], ["Be", 0.4536, 0.2437, 0.7589], ["O", 0.1667, 0.7046, 0.5039], ["O", 0.7265, 0.3888, 0.9338], ["Be", 0.9958, 0.4219, 0.7985], ["Be", 0.7869, 0.2515, 0.6232], ["O", 0.3935, 0.129, 0.7596], ["Be", 0.9272, 0.8498, 0.8929], ["O", 0.2056, 0.0279, 0.7414], ["Be", 0.8339, 0.9246, 0.641], ["O", 0.285, 0.21, 0.9186], ["Be", 0.6265, 0.5066, 0.859], ["O", 0.181, 0.1091, 0.5511], ["Be", 0.829, 0.4569, 0.5885], ["O", 0.8491, 0.4565, 0.7077], ["Be", 0.3658, 0.2803, 0.6376], ["Be", 0.2905, 0.111, 0.576], ["O", 0.2262, 0.0005, 0.9395], ["Be", 0.6259, 0.4198, 0.5408], ["O", 0.2611, 0.6082, 0.6295], ["O", 0.7111, 0.5798, 0.8826], ["O", 0.3551, 0.7681, 0.6771], ["Be", 0.3056, 0.3922, 0.7075], ["Be", 0.2271, 0.8102, 0.6713], ["O", 0.5684, 0.8523, 0.6742], ["O", 0.0331, 0.9169, 0.7593], ["Be", 0.1969, 0.809, 0.5319], ["Be", 0.4908, 0.421, 0.604], ["O", 0.9953, 0.3227, 0.7623], ["Be", 0.1197, 0.9515, 0.9104], ["O", 0.8117, 0.7788, 0.9017], ["Ti", 0.6754, 0.2855, 0.8143], ["O", 0.0963, 0.8756, 0.5562], ["Be", 0.8281, 0.0484, 0.5892], ["O", 0.0562, 0.0903, 0.8097], ["Be", 0.7466, 0.391, 0.7262], ["Ti", 0.3809, 0.6193, 0.6588], ["O", 0.0629, 0.0732, 0.8939], ["O", 0.5773, 0.1136, 0.5673], ["O", 0.4918, 0.4198, 0.5563], ["Be", 0.9933, 0.7751, 0.6823], ["O", 0.7783, 0.9794, 0.5482], ["O", 0.7652, 0.6268, 0.7564], ["O", 0.0758, 0.1879, 0.9571], ["O", 0.6228, 0.5206, 0.5007], ["O", 0.4955, 0.5528, 0.6175], ["Ti", 0.8955, 0.959, 0.7388], ["O", 0.6673, 0.1796, 0.8954], ["O", 0.9313, 0.9818, 0.6105], ["O", 0.3262, 0.1709, 0.6166], ["O", 0.9064, 0.6696, 0.6911], ["Be", 0.4565, 0.8472, 0.6952], ["O", 0.3215, 0.4089, 0.9683], ["Be", 0.623, 0.1663, 0.5283], ["O", 0.8878, 0.3866, 0.4722], ["O", 0.7241, 0.3657, 0.7725], ["Ti", 0.2814, 0.8337, 0.8468], ["Be", 0.4655, 0.7944, 0.545], ["Ti", 0.0589, 0.8916, 0.6079], ["O", 0.4098, 0.1576, 0.8555], ["O", 0.6358, 0.374, 0.8605], ["O", 0.3328, 0.045, 0.6843], ["Be", 0.2298, 0.5774, 0.5842], ["O", 0.0787, 0.2785, 0.5957], ["O", 0.9839, 0.3258, 0.8366], ["O", 0.1081, 0.6029, 0.5712], ["Ti", 0.4498, 0.079, 0.8115], ["O", 0.5127, 0.0415, 0.6326], ["Be", 0.3913, 0.0799, 0.6457], ["Be", 0.3682, 0.9274, 0.931], ["O", 0.6422, 0.3649, 0.698], ["O", 0.5084, 0.3039, 0.936], ["Ti", 0.4847, 0.8518, 0.7867], ["Be", 0.2331, 0.5503, 0.8905], ["Be", 0.8504, 0.621, 0.8003], ["O", 0.8414, 0.9418, 0.4716], ["O", 0.9369, 0.9041, 0.8491], ["O", 0.9086, 0.3623, 0.9777], ["O", 0.0561, 0.6566, 0.9708], ["Ti", 0.3843, 0.5869, 0.8333], ["O", 0.8514, 0.162, 0.5064], ["O", 0.0083, 0.7509, 0.6276], ["Be", 0.3013, 0.8907, 0.5926], ["O", 0.5061, 0.6685, 0.5426], ["O", 0.6722, 0.2193, 0.6374]]}, "structure_after_r2scan": {"lattice_angstrom": [[11.782, 0.0, 0.0], [0.0, 11.782, 0.0], [0.0, 0.0, 32.075]], "sites_fractional": [["Ga", 0.9758, 0.9887, 0.4461], ["In", 0.2675, 0.286, 0.4692], ["Ga", 0.9879, 0.4803, 0.4493], ["In", 0.2483, 0.7646, 0.4538], ["Ga", 0.5299, 0.9881, 0.4661], ["In", 0.762, 0.2626, 0.4602], ["Ga", 0.5121, 0.4823, 0.4624], ["In", 0.7718, 0.7773, 0.4612], ["As", 0.128, 0.3693, 0.4112], ["As", 0.3896, 0.1247, 0.4253], ["As", 0.1089, 0.8729, 0.407], ["As", 0.3992, 0.6322, 0.4184], ["As", 0.615, 0.3663, 0.4126], ["As", 0.8817, 0.1375, 0.4065], ["As", 0.6187, 0.8692, 0.4127], ["As", 0.8852, 0.6325, 0.4146], ["Ga", 0.0062, 0.2532, 0.3649], ["In", 0.2578, 0.01, 0.3702], ["Ga", 0.9969, 0.7463, 0.3642], ["In", 0.2593, 0.5078, 0.3693], ["Ga", 0.4948, 0.2423, 0.3695], ["In", 0.7491, 0.0006, 0.3667], ["Ga", 0.5, 0.7499, 0.367], ["In", 0.7485, 0.5006, 0.3687], ["As", 0.1151, 0.125, 0.3214], ["As", 0.385, 0.375, 0.3214], ["As", 0.1151, 0.625, 0.3214], ["As", 0.385, 0.875, 0.3214], ["As", 0.6151, 0.125, 0.3214], ["As", 0.885, 0.375, 0.3214], ["As", 0.6151, 0.625, 0.3214], ["As", 0.885, 0.875, 0.3214], ["Ga", 0.0, 0.0, 0.2755], ["In", 0.25, 0.25, 0.2755], ["Ga", 0.0, 0.5, 0.2755], ["In", 0.25, 0.75, 0.2755], ["Ga", 0.5, 0.0, 0.2755], ["In", 0.75, 0.25, 0.2755], ["Ga", 0.5, 0.5, 0.2755], ["In", 0.75, 0.75, 0.2755], ["As", 0.1151, 0.375, 0.2296], ["As", 0.385, 0.125, 0.2296], ["As", 0.1151, 0.875, 0.2296], ["As", 0.385, 0.625, 0.2296], ["As", 0.6151, 0.375, 0.2296], ["As", 0.885, 0.125, 0.2296], ["As", 0.6151, 0.875, 0.2296], ["As", 0.885, 0.625, 0.2296], ["Ga", 0.0, 0.25, 0.1837], ["In", 0.25, 0.0, 0.1837], ["Ga", 0.0, 0.75, 0.1837], ["In", 0.25, 0.5, 0.1837], ["Ga", 0.5, 0.25, 0.1837], ["In", 0.75, 0.0, 0.1837], ["Ga", 0.5, 0.75, 0.1837], ["In", 0.75, 0.5, 0.1837], ["As", 0.1151, 0.125, 0.1377], ["As", 0.385, 0.375, 0.1377], ["As", 0.1151, 0.625, 0.1377], ["As", 0.385, 0.875, 0.1377], ["As", 0.6151, 0.125, 0.1377], ["As", 0.885, 0.375, 0.1377], ["As", 0.6151, 0.625, 0.1377], ["As", 0.885, 0.875, 0.1377], ["Ga", 0.9988, 0.0005, 0.0919], ["In", 0.2538, 0.2507, 0.0903], ["Ga", 0.9975, 0.4997, 0.0944], ["In", 0.2509, 0.7453, 0.0899], ["Ga", 0.4964, 0.0076, 0.0922], ["In", 0.7489, 0.2496, 0.09], ["Ga", 0.4942, 0.5036, 0.0892], ["In", 0.755, 0.7408, 0.0924], ["As", 0.1179, 0.3827, 0.0477], ["As", 0.3921, 0.1359, 0.0415], ["As", 0.1083, 0.8734, 0.0443], ["As", 0.3766, 0.6242, 0.0382], ["As", 0.6202, 0.3853, 0.0425], ["As", 0.8907, 0.1228, 0.044], ["As", 0.6118, 0.8754, 0.053], ["As", 0.9026, 0.6288, 0.05], ["Ga", 0.0134, 0.2547, 0.0024], ["In", 0.2697, 0.9792, 0.0066], ["Ga", 0.0084, 0.7952, 0.983], ["In", 0.2059, 0.5232, 0.9926], ["Ga", 0.5308, 0.2502, 0.9957], ["In", 0.7533, 0.9834, 0.0061], ["Ga", 0.4954, 0.7718, 0.0025], ["In", 0.8004, 0.4742, 0.0065], ["O", 0.0424, 0.4968, 0.5031], ["Be", 0.4476, 0.5514, 0.5633], ["O", 0.5325, 0.5372, 0.8362], ["O", 0.3587, 0.9344, 0.8183], ["Be", 0.7842, 0.03, 0.5022], ["Be", 0.6002, 0.9295, 0.652], ["O", 0.178, 0.7448, 0.79], ["Be", 0.0476, 0.983, 0.8518], ["Be", 0.8596, 0.3289, 0.9346], ["Be", 0.6331, 0.5388, 0.6184], ["Be", 0.3832, 0.1193, 0.8999], ["O", 0.5517, 0.5147, 0.7449], ["O", 0.2155, 0.8707, 0.6311], ["O", 0.8481, 0.817, 0.9897], ["Be", 0.9881, 0.1608, 0.5034], ["Be", 0.1097, 0.5905, 0.5238], ["O", 0.4189, 0.8828, 0.7412], ["O", 0.9004, 0.8791, 0.6847], ["Be", 0.4213, 0.4991, 0.7484], ["Ti", 0.1429, 0.2513, 0.6498], ["Be", 0.2107, 0.0528, 0.698], ["O", 0.5699, 0.9531, 0.8095], ["Be", 0.1187, 0.8003, 0.751], ["O", 0.3878, 0.4137, 0.4842], ["Be", 0.9734, 0.3786, 0.5149], ["O", 0.7151, 0.9766, 0.6306], ["O", 0.1215, 0.7761, 0.7022], ["O", 0.8115, 0.8564, 0.7733], ["O", 0.1565, 0.8981, 0.8642], ["O", 0.8859, 0.2073, 0.9142], ["Be", 0.1519, 0.2401, 0.5486], ["O", 0.555, 0.8655, 0.5758], ["Be", 0.9219, 0.3797, 0.6748], ["O", 0.7089, 0.7387, 0.5239], ["Be", 0.9189, 0.4145, 0.856], ["O", 0.7921, 0.7883, 0.6118], ["O", 0.8994, 0.4898, 0.8176], ["Be", 0.8137, 0.2466, 0.5437], ["Be", 0.2196, 0.4562, 0.7764], ["O", 0.452, 0.0278, 0.9244], ["Be", 0.5521, 0.3944, 0.7259], ["Be", 0.7986, 0.1698, 0.882], ["O", 0.4921, 0.3161, 0.6381], ["O", 0.8095, 0.173, 0.8328], ["O", 0.0184, 0.8621, 0.9303], ["Be", 0.6402, 0.3039, 0.9092], ["Be", 0.7787, 0.4963, 0.9172], ["O", 0.4094, 0.7238, 0.8213], ["O", 0.4601, 0.8869, 0.5035], ["O", 0.558, 0.2036, 0.7921], ["O", 0.2695, 0.3005, 0.5349], ["Be", 0.606, 0.2854, 0.6608], ["Be", 0.6217, 0.6313, 0.5232], ["O", 0.053, 0.2656, 0.5158], ["Ti", 0.9535, 0.189, 0.8], ["O", 0.7008, 0.5937, 0.6531], ["O", 0.046, 0.3396, 0.6831], ["O", 0.053, 0.0531, 0.4901], ["Be", 0.1833, 0.1205, 0.9323], ["O", 0.2347, 0.9132, 0.5039], ["O", 0.1499, 0.5025, 0.925], ["O", 0.8942, 0.0925, 0.7539], ["Be", 0.3501, 0.9143, 0.528], ["O", 0.2382, 0.6377, 0.8599], ["O", 0.1244, 0.1157, 0.6711], ["O", 0.3656, 0.9873, 0.5732], ["O", 0.3605, 0.5098, 0.7042], ["O", 0.6105, 0.7174, 0.968], ["Be", 0.6329, 0.6082, 0.7578], ["O", 0.3394, 0.5059, 0.7865], ["O", 0.6934, 0.4641, 0.585], ["O", 0.6233, 0.1262, 0.9838], ["O", 0.6489, 0.0763, 0.4909], ["O", 0.8519, 0.1729, 0.5869], ["Ti", 0.6064, 0.0589, 0.9329], ["O", 0.018, 0.6469, 0.8774], ["Be", 0.951, 0.2878, 0.5926], ["Be", 0.8899, 0.8091, 0.8148], ["O", 0.6833, 0.2791, 0.5294], ["Be", 0.8445, 0.5677, 0.7214], ["Be", 0.0148, 0.6216, 0.6014], ["O", 0.8715, 0.3388, 0.6323], ["O", 0.9655, 0.6954, 0.7949], ["Ti", 0.3641, 0.3412, 0.9233], ["Ti", 0.0935, 0.6447, 0.8202], ["Be", 0.1096, 0.0072, 0.7732], ["O", 0.3444, 0.464, 0.884], ["Be", 0.5031, 0.9964, 0.5835], ["O", 0.824, 0.5882, 0.9528], ["Be", 0.1559, 0.0172, 0.5163], ["O", 0.9092, 0.4437, 0.9027], ["O", 0.6953, 0.942, 0.9438], ["O", 0.8905, 0.362, 0.5562], ["O", 0.8987, 0.5579, 0.6058], ["O", 0.3893, 0.8672, 0.9794], ["O", 0.208, 0.3738, 0.7403], ["O", 0.2798, 0.3208, 0.6659], ["O", 0.602, 0.7321, 0.7718], ["Ti", 0.7077, 0.8476, 0.5681], ["Be", 0.0869, 0.338, 0.7296], ["O", 0.7843, 0.7116, 0.8254], ["Ti", 0.0063, 0.5685, 0.9233], ["Be", 0.7629, 0.6811, 0.87], ["O", 0.4359, 0.333, 0.7346], ["Be", 0.3565, 0.405, 0.5338], ["Be", 0.3459, 0.0046, 0.7364], ["O", 0.328, 0.793, 0.5589], ["O", 0.356, 0.8307, 0.898], ["Be", 0.7326, 0.7497, 0.7811], ["Be", 0.0005, 0.1506, 0.9206], ["O", 0.3209, 0.5209, 0.5574], ["O", 0.1131, 0.4948, 0.8003], ["Ti", 0.7558, 0.7372, 0.9545], ["Be", 0.6305, 0.0919, 0.6173], ["Ti", 0.8293, 0.6594, 0.6427], ["Be", 0.4599, 0.223, 0.7596], ["O", 0.1687, 0.695, 0.5046], ["O", 0.7307, 0.3774, 0.9346], ["Be", 0.0022, 0.4061, 0.8004], ["Be", 0.7948, 0.2329, 0.625], ["O", 0.3982, 0.1092, 0.7618], ["Be", 0.9298, 0.837, 0.8937], ["O", 0.2075, 0.0128, 0.7434], ["Be", 0.8342, 0.9141, 0.6415], ["O", 0.289, 0.1989, 0.9188], ["Be", 0.6334, 0.4896, 0.8591], ["O", 0.1871, 0.1029, 0.5513], ["Be", 0.8292, 0.4459, 0.5899], ["O", 0.8523, 0.4409, 0.7086], ["Be", 0.3723, 0.2669, 0.6392], ["Be", 0.2932, 0.0988, 0.5781], ["O", 0.2284, 0.9905, 0.9413], ["Be", 0.6278, 0.41, 0.5422], ["O", 0.2578, 0.5852, 0.6325], ["O", 0.7144, 0.566, 0.8831], ["O", 0.354, 0.7505, 0.679], ["Be", 0.3134, 0.3757, 0.7098], ["Be", 0.2275, 0.7949, 0.6732], ["O", 0.5667, 0.8342, 0.6781], ["O", 0.0334, 0.9022, 0.7608], ["Be", 0.1976, 0.7981, 0.5332], ["Be", 0.4965, 0.4078, 0.605], ["O", 0.0025, 0.3084, 0.764], ["Be", 0.121, 0.9411, 0.9124], ["O", 0.8141, 0.7669, 0.9021], ["Ti", 0.6833, 0.2647, 0.8152], ["O", 0.0945, 0.8505, 0.5596], ["Be", 0.854, 0.0399, 0.5836], ["O", 0.0591, 0.0759, 0.8113], ["Be", 0.7531, 0.3712, 0.7274], ["Ti", 0.3802, 0.6023, 0.6602], ["O", 0.0643, 0.0613, 0.8953], ["O", 0.5826, 0.0979, 0.57], ["O", 0.4932, 0.4112, 0.5575], ["Be", 0.995, 0.7592, 0.6836], ["O", 0.7847, 0.9715, 0.5491], ["O", 0.7691, 0.6095, 0.7582], ["O", 0.0815, 0.1791, 0.9583], ["O", 0.6264, 0.5116, 0.5027], ["O", 0.4964, 0.5396, 0.6201], ["Ti", 0.8962, 0.9444, 0.7395], ["O", 0.6731, 0.1663, 0.8978], ["O", 0.9346, 0.9691, 0.6117], ["O", 0.3291, 0.1578, 0.619], ["O", 0.9081, 0.6554, 0.6933], ["Be", 0.4548, 0.8281, 0.6984], ["O", 0.3229, 0.3949, 0.9701], ["Be", 0.6254, 0.155, 0.5311], ["O", 0.8885, 0.3789, 0.4736], ["O", 0.7411, 0.3407, 0.774], ["Ti", 0.2852, 0.8184, 0.8513], ["Be", 0.4693, 0.7842, 0.5463], ["Ti", 0.0612, 0.8742, 0.6103], ["O", 0.4223, 0.1493, 0.8569], ["O", 0.6447, 0.3576, 0.8604], ["O", 0.336, 0.0305, 0.6868], ["Be", 0.23, 0.5642, 0.5859], ["O", 0.0837, 0.2695, 0.5971], ["O", 0.9848, 0.3111, 0.8384], ["O", 0.1092, 0.5919, 0.5725], ["Ti", 0.4542, 0.0622, 0.8138], ["O", 0.5136, 0.0248, 0.6351], ["Be", 0.394, 0.0654, 0.6478], ["Be", 0.3669, 0.9187, 0.9339], ["O", 0.647, 0.3441, 0.7003], ["O", 0.5131, 0.2946, 0.9367], ["Ti", 0.4883, 0.8351, 0.7895], ["Be", 0.2364, 0.5381, 0.8918], ["Be", 0.8569, 0.6074, 0.8012], ["O", 0.8444, 0.9358, 0.4726], ["O", 0.9413, 0.8899, 0.8497], ["O", 0.9125, 0.3559, 0.9791], ["O", 0.0581, 0.648, 0.9715], ["Ti", 0.3898, 0.5715, 0.8356], ["O", 0.8545, 0.1542, 0.5075], ["O", 0.0107, 0.7339, 0.6304], ["Be", 0.3041, 0.8769, 0.5947], ["O", 0.5095, 0.6579, 0.5449], ["O", 0.6809, 0.1987, 0.6399]]}, "definitions": "The barrier for holes is the channel's valence edge less the insulator's, and that for electrons is the insulator's conduction edge less the channel's. By our own rule, the glass's valence edge passes over one filled level for every 20 anions, which in oxides usually puts it 0.2 to 0.7 eV under the highest, and with nitrogen can put it further. Its conduction edge passes over up to as many empty levels that are spread over fewer than ten atoms.", "run_times": ["r²SCAN and HSE06 on the channel's crystal in our DFT code (8 atoms): 279 s on 16 vCPUs (AMD EPYC).", "melt, quench and vibrations of the glass with PET-MAD, 6 runs (132 atoms): 2,782 to 10,249 s each on 4 vCPUs (AMD EPYC).", "r²SCAN relaxation of the glass in our DFT code, 6 runs (132 atoms): 163 to 365 s each on 16 vCPUs (AMD EPYC, Intel Xeon).", "levels of the glass in our DFT code, once with HSE06 and twice with dielectric-dependent PBE0, 6 runs (132 atoms): 193 to 381 s each on 16 vCPUs (AMD EPYC).", "melt and quench of the insulator on the channel with PET-MAD, 10 runs (287 atoms): 1,102 to 2,551 s each on 16 vCPUs (AMD EPYC, Intel Xeon).", "r²SCAN relaxation of the stack in our DFT code, 10 runs (287 atoms): 243 to 424 s each on 16 vCPUs (AMD EPYC, Intel Xeon)."]}